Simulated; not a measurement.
{"formula": "BaHgSn", "space_group": "P6_3/mmc", "property": "orbital make-up of the electronic states", "method": {"name": "r²SCAN, with Löwdin's projections of the states", "program": "our DFT code", "known_error": "In our tests on 61 crystals, our DFT code and VASP agreed within 0.05 eV on a centre and 1 point on a share nine times in ten, but another choice of orbitals often changes a share by 10 to 60% of itself, and typically moves a centre by 0.1 eV, or by 0.3 for an early metal's d and 0.7 for a metal's p."}, "notes": ["Our DFT code projects the states on free atoms' orbitals, made orthogonal by Löwdin's method, and our own script averages over energy, so counts and shares are approximate.", "A shell's centre is the mean energy of the middle 80% of its filled states, over all its element's atoms, and its marks are the means around their 10% and 90% points. Its count includes its share of the bonds, so a formally empty shell has one too.", "Energies are from the Fermi level, and states are counted down to −17 eV. A shell may have gaps between its marks, so its centre is a mean and needn't be a level. Weight in a distant band can pull a mark far out, and the centre too.", "Densities of states are of both spins, and are converged to about 5%, except beside narrow peaks and in dips. Those at the Fermi level are averaged over about 0.1 eV, so beside a steep edge they take in its tail.", "The rest of the states lies in shells that aren't named, such as most elements' outer s, or in no orbital, as between the atoms. Most metals' empty p shells aren't projected on, so their neighbours' counts and shares take in part of that weight.", "The empty d shell of Ba is projected on for the shares, and not for the counts.", "The d shell of Ba is wide enough to take in part of the neighbours' states, so its weight at the Fermi level can be too high.", "These states are calculated without spin–orbit coupling, which would split Ba 5p, Hg 5d and Sn 5p."], "structure": {"cell": {"a": 4.944, "c": 9.69}, "sites": [["Ba", "2a", 0, 0, 0], ["Hg", "2c", "1/3", "2/3", 0.25], ["Sn", "2d", "1/3", "2/3", 0.75]], "relaxed_in": "r²SCAN", "starting_structure": "a measured one from the Crystallography Open Database"}, "values": {"filled_shells": {"Ba 5p": {"electrons_per_atom": 6.0, "centre_eV": -14.31, "lower_mark_eV": -14.4, "upper_mark_eV": -14.2}, "Hg 5d": {"electrons_per_atom": 9.9, "centre_eV": -7.95, "lower_mark_eV": -8.5, "upper_mark_eV": -7.4}, "Sn 5s": {"electrons_per_atom": 1.7, "centre_eV": -7.3, "lower_mark_eV": -9.0, "upper_mark_eV": -3.7}, "Sn 5p": {"electrons_per_atom": 4.0, "centre_eV": -1.91, "lower_mark_eV": -5.9, "upper_mark_eV": -0.8}}, "states_at_the_fermi_level_per_eV_per_atom": 0.087, "mean_states_per_eV_per_atom_in_ranges_from_the_fermi_level": {"−1.5 to 0 eV": 0.53, "−0.3 to 0 eV": 0.044, "0 to 0.3 eV": 0.42, "0 to 1.5 eV": 0.52}, "shares_at_the_fermi_level_percent": {"Ba 5d": 59, "Sn 5p": 18, "Hg 5d": 1, "Sn 5s": 1, "the rest": 20}, "states_at_the_fermi_level_per_eV_per_atom_of_its_element": {"Ba 5d": 0.15, "Hg 5d": 0.003, "Sn 5s": 0.003, "Sn 5p": 0.047}}, "ground_state": {"method": "r²SCAN", "program": "our DFT code", "energy_above_hull_meV_per_atom": 0, "magnetic_order": "none"}, "notes_on_the_results": {"notes": ["Within 1.5 eV of the Fermi level the density of states, per eV and atom and averaged over about 0.1 eV, is highest (1.65) at −0.85 eV. It stays above half of that from −1.03 to −0.73 eV. Within 1.5 eV of the Fermi level it is lowest (0.042) at −0.15 eV."]}, "run_times": {"this_property": ["Our DFT code, r²SCAN single point with density of states, 2 runs (6 atoms, 256 k-points, 1,575-point k-mesh for the density of states): 21 s each on 4 vCPUs (AMD EPYC).", "Of these, the runs added for the analysis of the shells (methods run: r²SCAN) used 84 vCPU-seconds.", "Of these, the runs added for the analysis of the Fermi level (methods run: r²SCAN) used 84 vCPU-seconds.", "A calculation may also rest on runs that weren't added for it."]}}